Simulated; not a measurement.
{"formula": "CuZnP2O7", "space_group": "P2_1/c", "property": "refractive index and optical absorption", "method": {"name": "r²SCAN by independent particles, moved to HSE06's gap, without excitons, local fields, phonons or spin–orbit coupling", "program": "dft", "known_error": "We have no test on magnets, and in our tests on 54 other crystals with direct gaps over 1.2 eV, it missed the refractive index measured below the gap by 3% on average."}, "notes": ["The onsets share the error of HSE06's gap. In our tests on nine magnetic oxides of copper, HSE06's gap was always wider than the measured one, by 1.4 eV on average.", "Coordinates of k are in the reciprocal axes of the conventional cell.", "The remaining notes are on the crystal's structure and ground state.", "r²SCAN can choose the wrong magnetic order, or give one to a crystal that really has none."], "caution": "Some of these results are doubtful; see the notes after them.", "structure": {"cell": {"a": 6.898, "b": 8.224, "c": 9.055, "beta": 111.68}, "sites": [["Cu", "4e", 0.216, 0.0593, 0.3427], ["Zn", "4e", 0.2646, 0.0655, 0.8941], ["P", "4e", 0.046, 0.7266, 0.9744], ["P", "4e", 0.4475, 0.7334, 0.2626], ["O", "4e", 0.0037, 0.5881, 0.8538], ["O", "4e", 0.0699, 0.6103, 0.407], ["O", "4e", 0.1202, 0.2347, 0.4503], ["O", "4e", 0.257, 0.671, 0.1107], ["O", "4e", 0.3693, 0.2418, 0.2953], ["O", "4e", 0.4003, 0.6047, 0.8173], ["O", "4e", 0.4818, 0.5982, 0.3844]], "relaxed_in": "r²SCAN", "starting_structure": "a calculated one from the Alexandria database"}, "values": {"refractive_index_at_long_wavelengths": 1.71, "electronic_permittivity": 2.91, "refractive_index_at_589_nm": 1.73, "refractive_index_at_589_nm_by_polarisation": {"at 42° from c": 1.65, "at 21° from a": 1.76, "along b": 1.77}, "birefringence_at_long_wavelengths": 0.102, "birefringence_at_589_nm": 0.115, "abbe_number": 45, "onset_of_direct_absorption_at_1_per_μm_eV": 4.31, "onset_above_band_gap_eV": 0.11, "onset_of_direct_absorption_at_10_per_μm_eV": 4.54, "direct_absorption_at_589_nm_per_μm": 0, "efficiency_of_an_ideal_solar_cell_0.5_μm_thick_by_direct_absorption_percent": 0.0}, "ground_state": {"method": "r²SCAN", "program": "dft", "energy_above_hull_meV_per_atom": 0, "magnetic_order": "antiferromagnetic"}, "notes_on_the_results": {"notes": ["Every transition is moved up by 2.51 eV, which makes the least direct gap 4.29 eV, as in HSE06. The band gap in HSE06 is 4.20 eV, and without phonons nothing is absorbed between the two.", "The transition across r²SCAN's least direct gap, at the zone-boundary point k = (0.5, 0.5, −0.5), is forbidden or nearly so: its Kane energy 2|p|²/m is under 0.01 eV. No transition at that point up to 3.0 eV higher has a mean Kane energy of 1 eV.", "The polarisations' onsets lie close together: their spread, from where one reaches 1 per μm to where all do, is 0.07 eV.", "Up to 11 eV, the mean ε₂, smoothed by 0.1 eV, has peaks of 0.72 at 4.6 eV and 1.0 at 5.4 eV.", "The shift exceeds the gap that it corrects, so the strength of the absorption near the edge is uncertain. Where that absorption is strong, the index is uncertain too, even at long wavelengths. In a magnet one shift for all transitions is crude, and those within an ion's own shell, which colour many such crystals, are missing. Local fields, which are strong in a molecule or a molecular ion, would lower the index most along its bonds, and can halve the birefringence.", "The remaining notes are on the crystal's structure and ground state.", "Without a U, the gap in r²SCAN of a compound with moments on an open d shell can be several times too narrow."]}, "run_times": {"this_property": ["HSE06 single point with band energies (44 atoms, 20 k-points, bands at 7 k-points, spin-polarised): 2.1 min on 32 vCPUs (Intel Xeon).", "r²SCAN single point with independent-particle optics (44 atoms, 90 k-points, 278 bands, k·p interpolation between the k-points, spin-polarised): 3.5 min on 16 vCPUs (Intel Xeon).", "r²SCAN single point with independent-particle optics (44 atoms, 90 k-points, 1 k-point for the optics, 59 empty bands, spin-polarised): 3.0 min on 16 vCPUs (Intel Xeon).", "Together these used 2.8 vCPU-hours."]}}